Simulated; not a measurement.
{"formula": "Mn2B", "space_group": "Fddd", "property": "Bader charges", "method": {"name": "r²SCAN, with Bader's analysis of the density", "program": "our DFT code", "known_error": "In our tests on over 100 crystals, our DFT code's and VASP's mean charges of an element differed by 0.01 e in the median, and by about 0.3 e at most, in perchlorates, where our DFT code's match a calculation with all the electrons."}, "notes": ["Sites are numbered by element in the order of the structure's list, and are given only where an element's atoms differ by 0.05 e or more.", "A Bader charge is not an oxidation state: in a salt it's usually smaller, and in an alloy it also counts how the atoms share the space.", "Our own script averages the atoms' charges, and gives any maximum of the density on a bond between two like atoms of a non-metal or metalloid to those atoms.", "Electrons between the atoms, as in an electride, count as an atom's unless the density has a maximum there.", "The remaining notes are on the crystal's structure and ground state.", "r²SCAN can give a metal moments that are too large, or that the real one lacks, and can choose the wrong order."], "values": {"mean_charges_e": {"Mn": 0.42, "B": -0.83}, "charges_of_unlike_sites_e": {"Mn1": 0.51, "Mn2": 0.33}, "mean_basin_volumes_Å3": {"Mn": 9.6, "B": 8.2}}, "structure": {"origin_choice": 2, "cell": {"a": 4.151, "b": 7.273, "c": 14.563}, "sites": [["Mn", "16f", 0.125, 0.2936, 0.125], ["Mn", "16g", 0.125, 0.125, 0.5436], ["B", "16g", 0.125, 0.125, 0.0003]], "relaxed_in": "r²SCAN", "starting_structure": "a calculated one from the Open Quantum Materials Database"}, "ground_state": {"method": "r²SCAN", "program": "our DFT code", "energy_above_hull_meV_per_atom": 37, "magnetic_order": "antiferromagnetic"}, "run_times": {"this_property": ["Our DFT code, r²SCAN single point with Bader charges (12 atoms, 768 k-points, spin-polarised): 2.1 min on 16 vCPUs (Intel Xeon)."]}}